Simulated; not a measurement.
{"formula": "La5Ru2", "space_group": "C2/c", "property": "pair of antisites", "of": {"defect": "La and Ru on each other's sites", "charge": 0}, "method": {"name": "r²SCAN supercell, relaxed in a fixed cell", "program": "dft", "known_error": "It wasn't checked against measurement; in our tests larger cells changed it by up to 0.52 eV, and may change it by more where the two atoms aren't neighbours or leave their sites."}, "notes": ["DFT relaxed at least one pair, and any others may have been relaxed only by a learned potential (PET-OMat)."], "structure": {"cell": {"a": 16.896, "b": 6.849, "c": 7.305, "beta": 93.37}, "sites": [["La", "4e", 0, 0.073, 0.25], ["La", "8f", 0.0929, 0.3856, 0.8955], ["La", "8f", 0.2145, 0.0709, 0.3309], ["Ru", "8f", 0.1103, 0.2241, 0.5855]], "relaxed_in": "r²SCAN", "starting_structure": "a calculated one from the Materials Project"}, "values": {"energy_to_exchange_two_nearby_atoms_eV": null}, "ground_state": {"method": "r²SCAN", "program": "dft", "energy_above_hull_meV_per_atom": 6, "magnetic_order": "none"}, "notes_on_the_results": {"notes": ["Its energy isn't settled. No pair that was calculated stays exchanged: on relaxing, an atom goes back to its own site, or to another site of its element, or a like atom takes the site that it left."]}, "run_times": {"this_property": ["The learned potential PET-OMat, relaxations of a supercell with an antisite pair, 2 runs (56 atoms): 30 s (5 defect positions) and 55 s (4 defect positions) on 16 vCPUs (Intel Xeon).", "r²SCAN relaxation in a fixed cell, 12 runs (56 atoms, 12 k-points): from 3.5 min (8 steps) to 16 min (spin-polarised, 6 steps) on 16 vCPUs, summing to 2.0 h.", "r²SCAN single point, 19 runs: from 76 s (14 atoms, 384 k-points) to 18 min (56 atoms, 12 k-points, spin-polarised) on 16 vCPUs, summing to 3.3 h.", "r²SCAN single point (14 atoms, 48 k-points): 49 s on 4 vCPUs (AMD EPYC).", "Together these used 85 vCPU-hours.", "Its runs, timed or not, include those on the perfect crystal."]}}